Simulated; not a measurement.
{"formula": "GaBO3", "space_group": "Pnma", "property": "orbital make-up of the electronic states", "method": {"name": "r²SCAN, with Löwdin's projections of the states", "program": "our DFT code", "known_error": "In our tests on 61 crystals, our DFT code and VASP agreed within 0.05 eV on a centre and 1 point on a share nine times in ten, but another choice of orbitals often changes a share by 10 to 60% of itself, and typically moves a centre by 0.1 eV, or by 0.3 for an early metal's d and 0.7 for a metal's p."}, "notes": ["Our DFT code projects the states on free atoms' orbitals, made orthogonal by Löwdin's method, and our own script averages over energy, so counts and shares are approximate.", "A shell's centre is the mean energy of the middle 80% of its filled states, over all its element's atoms, and its marks are the means around their 10% and 90% points. Its count includes its share of the bonds, so a formally empty shell has one too.", "What a shell has below the lowest energy that is counted, as in the 2s bands of N, O and F, is left out, so its count can be short.", "Energies are from the valence-band top, and states are counted down to −12 eV, or −17 for Ga 4s. A shell may have gaps between its marks, so its centre is a mean and needn't be a level. Weight in a distant band can pull a mark far out, and the centre too.", "The shares of the highest filled and the lowest empty state are means over any states that are degenerate with them. Those within 0.3 eV can differ, since a flatter band nearby can outweigh that state.", "The remaining notes are on the crystal's structure and ground state.", "The gap in r²SCAN is typically 20 to 30% too narrow, by our tests."], "caution": "Some of these results are doubtful; see the notes after them.", "structure": {"cell": {"a": 5.533, "b": 7.349, "c": 4.351}, "sites": [["Ga", "4a", 0, 0, 0], ["B", "4c", 0.1288, 0.25, 0.4978], ["O", "4c", 0.0358, 0.25, 0.2072], ["O", "8d", 0.1855, 0.0898, 0.6486]], "relaxed_in": "r²SCAN", "starting_structure": "a calculated one from the Open Quantum Materials Database"}, "values": {"filled_shells": {"Ga 4s": {"electrons_per_atom": 0.5, "centre_eV": -6.74, "lower_mark_eV": -7.8, "upper_mark_eV": -3.8}, "Ga 4p": {"electrons_per_atom": 0.8, "centre_eV": -4.55, "lower_mark_eV": -6.8, "upper_mark_eV": -2.1}, "B 2p": {"electrons_per_atom": 1.0, "centre_eV": -4.93, "lower_mark_eV": -7.2, "upper_mark_eV": -2.4}, "O 2p": {"electrons_per_atom": 4.9, "centre_eV": -3.18, "lower_mark_eV": -6.8, "upper_mark_eV": -0.6}}, "shares_within_0.3_eV_of_the_valence_band_top_percent": {"O 2p": 98, "the rest": 1}, "shares_within_0.3_eV_of_the_conduction_band_bottom_percent": {"Ga 4s": 52, "O 2p": 6, "B 2p": 2, "Ga 4p": 2, "the rest": 38}, "shares_of_the_highest_filled_state_percent": {"O 2p": 98, "the rest": 1}, "shares_of_the_lowest_empty_state_percent": {"Ga 4s": 54, "O 2p": 4, "B 2p": 1, "the rest": 41}}, "ground_state": {"method": "r²SCAN", "program": "our DFT code", "energy_above_hull_meV_per_atom": 54, "magnetic_order": "none"}, "notes_on_the_results": {"notes": ["The rest of the states lies in shells that aren't named, such as most elements' outer s, or in no orbital, as between the atoms. At the lowest empty state it is so large that the named shells are a poor description.", "The remaining notes are on the crystal's structure and ground state.", "The crystal lies 54 meV per atom above another structure of this formula, a measured one (COD 1520321) in space group R-3c."]}, "run_times": {"this_property": ["Our DFT code, r²SCAN single point with density of states (20 atoms, 120 k-points, 1,040-point k-mesh for the density of states): 24 s on 16 vCPUs (Intel Xeon)."]}}